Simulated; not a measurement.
{"formula": "Y2GaSnGe", "space_group": "Pmmn", "property": "plasma frequency and Fermi velocity", "method": {"name": "r²SCAN", "program": "The DFT code and BoltzTraP2 26.3.1", "known_error": "In our tests on 28 metals, its plasma frequencies missed the measured ones by 13% in the median and were mostly too high, most of all in the magnets Fe and FeSn, at 1.7 and 2.6 times the measured."}, "notes": ["BoltzTraP2 interpolated the bands from 1038 irreducible k-points. The sums over the Fermi surface are at 300 K, without spin–orbit coupling. The plasma frequency is Drude's, unscreened. All electrons are taken to have one mean free path λ, which isn't calculated. Correlations that make electrons heavier are left out."], "values": {"plasma_frequency_eV": 4.06, "rms_fermi_velocity_1e5_m_per_s": 5.8, "resistivity_times_mean_free_path_1e-16_ohm_m2": 18.6, "lowest_plasma_frequency_eV": 2.35, "highest_plasma_frequency_eV": 5.07, "resistivity_times_mean_free_path_along_best_axis_1e-16_ohm_m2": 12.9, "resistivity_times_mean_free_path_along_worst_axis_1e-16_ohm_m2": 44.9}, "structure": {"origin_choice": 2, "cell": {"a": 4.236, "b": 8.656, "c": 6.337}, "sites": [["Y", "4e", 0.25, 0.5325, 0.2468], ["Ga", "2a", 0.25, 0.25, 0.5523], ["Sn", "2b", 0.25, 0.75, 0.7276], ["Ge", "2a", 0.25, 0.25, 0.9445]], "relaxed_in": "r²SCAN", "starting_structure": "a calculated one from the Alexandria database"}, "ground_state": {"method": "r²SCAN", "program": "dft", "energy_above_hull_meV_per_atom": 69, "magnetic_order": "none"}, "notes_on_the_results": {"notes": ["The plasma frequency is 5.07 eV along c, 4.26 along a and 2.35 along b, with a root mean square of 4.06. On their own k-mesh, these sums have 0.43 states per eV and atom at the Fermi level.", "The resistivity times λ is 12.9 × 10⁻¹⁶ Ω m² along c, 16.3 along a and 44.9 along b, with a harmonic mean of 18.6."]}, "run_times": {"this_property": ["r²SCAN single point with band energies, 7 runs (10 atoms, 200 k-points): from 9 s (bands at 69 k-points) to 30 s (bands at 1,038 k-points) on 16 vCPUs (AMD EPYC), summing to 1.8 min.", "BoltzTraP2, band interpolation and Boltzmann transport, 4 runs (10 atoms, 8 bands): from 4 s (69 irreducible k-points) to 7 s (1,038 irreducible k-points) on 4 vCPUs (AMD EPYC), summing to 19 s.", "Together these used 30 vCPU-minutes."]}}